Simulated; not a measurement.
{"formula": "CaMg2Ag", "space_group": "P4/nmm", "property": "relaxed structure and formation energy", "method": {"name": "r²SCAN", "program": "dft", "known_error": "On alloys and other crystals with few anions or none in our tests, it missed measured formation enthalpies by 0.05 eV per atom and volumes by 1.5% on average. Its competing phases and elements may have used any of our builds. Put on one zero, their energies agreed within 0.13 meV per atom in nine of ten, but about one magnetic run in fifty ended in another state."}, "notes": ["A learned potential took the relaxation's first steps, and DFT finished it. No distortion of lower symmetry was looked for, except any that an order of spins or orbitals brings, so the crystal may be unstable against one.", "The hull is built from a list of measured and predicted phases of these elements, in the same method. Most of those were relaxed by a learned potential and then loosely by DFT, which in a few left the potential's cell as it was.", "In our tests the cohesive energies of 22 transition metals missed by 0.4 eV per atom on average, and a compound carries its elements' errors in proportion.", "The states at the Fermi level are averaged over about 0.1 eV.", "A label such as Mg1 counts that element's sites, in the structure's order.", "The formation energy is relative to fcc Ca, hcp Mg and fcc Ag."], "values": {"formation_energy_eV_per_atom": -0.16, "energy_above_hull_meV_per_atom": 54, "cohesive_energy_eV_per_atom": 2.25, "band_gap_eV": 0.0, "states_at_fermi_level_per_eV_per_atom": 0.52, "unenhanced_sommerfeld_coefficient_mJ_per_K2_per_mol_of_atoms": 1.22, "density_g_per_cm3": 3.25, "volume_Å3_per_atom": 25.12, "magnetic_order": "none", "dimensions_of_bonding": 3, "is_polar": false, "nearest_neighbours_Å": {"Mg–Ag": 2.86, "Ca–Ag": 3.15}, "neighbours": {"Ca": "4 Ag at 3.15 Å and 9 Mg (1 at 3.50, 4 at 3.55 and 4 at 3.59 Å)", "Mg1": "4 Ag at 2.86 Å, 4 Mg at 2.99 Å and 4 Ca at 3.59 Å [distorted cuboctahedron]", "Mg2": "1 Ag at 2.88 Å, 4 Mg at 3.39 Å and 5 Ca (1 at 3.50 and 4 at 3.55 Å)", "Ag": "5 Mg (4 at 2.86 and 1 at 2.88 Å) and 4 Ca at 3.15 Å"}, "lowest_mixture_of_other_formulas": [{"formula": "CaMgAg", "space_group": "Pnma", "share_of_atoms": 0.591, "formation_energy_eV_per_atom": -0.267, "structure_is_from": "OQMD"}, {"formula": "Mg26Ag7", "space_group": "Fm-3", "share_of_atoms": 0.25, "formation_energy_eV_per_atom": -0.117, "structure_is_from": "the Materials Project"}, {"formula": "CaMg2", "space_group": "P6_3/mmc", "share_of_atoms": 0.159, "formation_energy_eV_per_atom": -0.131, "structure_is_from": "the Materials Project"}], "energy_above_that_mixture_meV_per_atom": 49}, "structure": {"origin_choice": 2, "cell": {"a": 4.232, "c": 11.217}, "sites": [["Ca", "2c", 0.25, 0.25, 0.2587], ["Mg", "2a", 0.75, 0.25, 0], ["Mg", "2c", 0.25, 0.25, 0.5711], ["Ag", "2c", 0.25, 0.25, 0.8283]], "relaxed_in": "r²SCAN", "before_relaxation": {"source": "a calculated one from the Alexandria database", "space_group": "P4/nmm", "origin_choice": 2, "cell": {"a": 4.25, "c": 11.255}, "sites": [["Ca", "2c", 0.25, 0.25, 0.2613], ["Mg", "2a", 0.75, 0.25, 0], ["Mg", "2c", 0.25, 0.25, 0.5683], ["Ag", "2c", 0.25, 0.25, 0.828]]}}, "notes_on_the_results": {"notes": ["The crystal lies 54 meV per atom above another structure of this formula, one from OQMD in space group Cmcm. That structure has a formation energy of −0.213 eV per atom and 24.7 Å³ per atom, and is listed with 8 atoms in its primitive cell. On its own mesh of k-points, that structure's gap is zero in r²SCAN.", "No moments survive from a start with parallel spins."]}, "run_times": {"relaxation_and_ground_state": ["The learned potential PET-MAD, first guess at the structure, which DFT may not use (8 atoms): 9 s on 4 vCPUs (AMD EPYC).", "r²SCAN single point, 4 runs (8 atoms): from 10 s (432 k-points) to 17 s (243 k-points, light settings) on 4 vCPUs, summing to 59 s.", "r²SCAN relaxation (8 atoms, 196 k-points, 5 steps): 13 s on 4 vCPUs (AMD EPYC).", "r²SCAN relaxation (8 atoms, 432 k-points, 5 steps): 10 s on 16 vCPUs (Intel Xeon).", "r²SCAN single point with band energies (8 atoms, 256 k-points, bands at 121 k-points): 10 s on 16 vCPUs (Intel Xeon).", "Together these used 11 vCPU-minutes."]}}